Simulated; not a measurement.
{"material": "amorphous SiO₂/largely crystalline HfO₂ with an oxide layer of 75% Li and 25% W", "family": "dipole layers between amorphous silica and largely crystalline hafnia", "design": {"dopant": "Li", "codopant": "W", "share": 25}, "added_cations_1e14_per_cm2": {"Li": 5.44, "W": 1.81}, "method": "Learned potentials made this structure. NEP89 quenched the two films, and PET-MAD relaxed them, and then, with every mass set to 25 u, melted the middle of the stack at 5000 K, held it at 3200 K for 4.5 ps, cooled it to 1400 K in 9 ps and then to 100 K, and relaxed it. r²SCAN at 500 eV (PAW, Γ point, dipole correction) then relaxed it for up to 12 steps, towards 0.12 eV/Å. Atoms tagged 0 stayed where the potentials put them, and those tagged 2 moved as one body. The undoped stacks' and crystalline oxides' values were calculated beforehand in the DFT code, with the same PAW files. A threshold shift is the vacuum step of a blank, which is the same stack with a layer of HfO₂, less this stack's.", "check_against_measurements": "This method missed its check: for six elements, differences between mean shifts were 0.32 V off, where 0.25 was allowed and predicting no change gives 0.44. That supports a large change's direction, and not its size. The other quantities are unchecked. No measured shift was compared for Li. No measured shift was compared for W.", "limits": "There is no silicon channel, gate metal or fixed charge, and the layer was put at the interface by hand. The potentials have no explicit long-range electrostatics. PET-MAD's energies favour large dipoles more than r²SCAN's do, so it probably exaggerates differences between layers. The slab's free faces can set its gap. The melt's height is fixed by an assumed volume for each oxide, which the added thickness mostly repeats.", "note": "This is one small glass. Its step scatters from glass to glass by 0.6 to 1.2 V, depending on the layer, so only the mean of many is a prediction. A state's shares are as the DFT code divides it among the atoms, and another division would give other shares.", "zero_of_the_shifts": "The blank only adds HfO₂ to HfO₂, which should shift nothing, yet its vacuum step lies 0.26 ± 0.05 V from that of the stack with no layer, for an unknown cause. So the zero of these shifts is unsure by about that much, and those from the blank were mostly more negative than the measured ones.", "threshold_shift_of_all_cells_V": {"mean": -0.741, "standard_error": 0.079, "cells": 127, "mean_from_the_stack_with_no_layer": -0.474}, "r2SCAN": {"vacuum_step_hafnia_less_silica_eV": 0.936, "slab_gap_eV": 2.767, "highest_filled_state_shares": {"O": 0.95, "Si": 0.0, "Hf": 0.05, "Li": 0.0, "W": 0.0}, "lowest_empty_state_shares": {"O": 0.37, "Si": 0.0, "Hf": 0.04, "Li": 0.02, "W": 0.57}, "threshold_shift_V": -1.732, "largest_force_left_eV_per_angstrom": 0.163, "dopants": {"Li": {"effective_coordination_number": 3.09, "oxygen_bond_angstrom": 1.954, "share_of_its_oxygens_on_Si": 0.33, "share_of_its_oxygens_on_Hf": 0.67}, "W": {"effective_coordination_number": 4.28, "oxygen_bond_angstrom": 1.817, "share_of_its_oxygens_on_Si": 0.11, "share_of_its_oxygens_on_Hf": 0.56}}, "Si_O_Si_bridges": 45, "oxygens_on_one_Si": 6, "O_O_bonds": 0}, "structure_from_the_learned_potentials": {"cell_angstrom": [10.5, 10.5, 28.0], "elements": "O Si O O Si O O O Si O O O Si Si O O Si O O Si Si Si O O O O O O O Si Si O O Si O Si Si O Si O O O O O O O Si O O Si O Si O Si O Si O O O Si O O O Si O O Si Si O O O O O O Hf O O Hf O Hf O Hf O O Hf O O O O O O Hf O O Hf Hf O O Hf O Hf O O O O O O Hf Hf Hf O Hf O Hf Hf O Hf O O O O Hf O O O Hf Hf O O Hf O O O Hf O O Hf O O O Hf O O O O O O Li W W O Li O O O Li O O Li Li Li", "tags": "11101001111001111000000001101101110011010000100011111010011010010000101122212222121121212211212111112211211111222112112211221221122212111222122111111111111111111", "positions_angstrom": [[10.135, 2.336, 15.229], [10.344, 9.407, 13.497], [5.999, 6.207, 9.053], [5.727, 4.44, 7.284], [4.327, 7.52, 11.784], [9.86, 3.636, 5.884], [4.069, 10.345, 7.623], [7.786, 7.898, 10.588], [2.187, 1.332, 10.943], [6.836, 3.854, 9.633], [5.452, 6.436, 12.235], [3.89, 1.062, 5.28], [5.192, 7.603, 6.068], [6.134, 1.014, 10.999], [0.937, 4.739, 10.129], [3.201, 5.749, 9.096], [1.593, 5.977, 9.24], [2.062, 2.992, 5.633], [9.553, 6.292, 6.042], [6.739, 4.906, 8.441], [4.602, 10.347, 6.077], [10.162, 10.208, 6.51], [0.714, 2.523, 7.82], [4.682, 3.587, 5.196], [3.867, 2.398, 7.539], [0.687, 8.564, 12.345], [2.595, 10.349, 11.57], [0.279, 1.008, 5.713], [8.958, 2.276, 9.272], [8.494, 8.632, 9.293], [3.622, 2.554, 5.919], [1.287, 7.307, 10.183], [4.896, 1.048, 12.052], [8.148, 9.242, 11.506], [6.201, 0.14, 6.245], [4.479, 6.776, 8.912], [1.32, 7.195, 11.815], [0.686, 1.25, 10.24], [4.22, 1.172, 8.565], [3.108, 1.482, 9.66], [7.399, 4.626, 5.308], [4.439, 8.884, 5.37], [8.222, 4.952, 7.755], [5.248, 6.187, 5.274], [5.605, 1.128, 9.449], [1.017, 6.368, 7.749], [5.783, 4.693, 5.691], [9.318, 7.638, 8.378], [0.366, 5.983, 12.316], [0.028, 4.544, 11.537], [4.568, 8.913, 12.54], [3.887, 10.38, 12.626], [8.805, 9.461, 12.931], [8.778, 4.847, 6.208], [6.823, 10.104, 11.319], [7.301, 9.563, 6.748], [8.658, 9.953, 5.969], [2.4, 2.332, 12.164], [2.859, 6.93, 12.253], [10.303, 7.266, 7.134], [7.284, 2.116, 11.34], [10.142, 0.188, 8.064], [4.367, 7.405, 7.438], [8.076, 3.124, 10.346], [7.586, 9.566, 8.35], [0.325, 8.695, 6.48], [10.347, 1.604, 8.831], [0.586, 2.57, 6.205], [9.013, 4.262, 11.012], [6.732, 8.081, 6.345], [9.298, 9.655, 10.337], [4.338, 7.786, 10.182], [8.548, 9.512, 20.79], [5.049, 6.79, 20.989], [1.55, 8.264, 22.375], [6.679, 0.044, 19.097], [3.291, 1.868, 22.798], [10.296, 0.427, 21.268], [5.042, 4.26, 20.792], [10.296, 5.676, 21.276], [8.922, 0.112, 16.943], [5.051, 8.263, 22.379], [10.154, 5.227, 15.652], [1.99, 1.686, 15.84], [6.797, 0.426, 21.276], [7.128, 2.124, 15.656], [6.795, 1.865, 22.804], [6.885, 5.578, 19.09], [10.299, 9.559, 22.742], [1.547, 6.789, 20.987], [0.519, 0.343, 13.514], [8.242, 4.058, 18.77], [1.546, 1.54, 20.983], [8.098, 6.844, 13.116], [8.543, 3.012, 22.38], [1.77, 9.387, 18.713], [6.693, 2.776, 18.642], [2.414, 3.958, 14.449], [4.941, 9.612, 18.687], [4.126, 3.014, 16.448], [1.543, 3.012, 22.376], [6.802, 9.559, 22.752], [0.233, 3.558, 12.772], [8.494, 7.563, 16.817], [3.299, 7.12, 22.798], [3.311, 8.177, 19.336], [0.267, 0.418, 19.008], [6.873, 6.516, 17.262], [8.494, 3.449, 15.5], [0.62, 5.371, 17.351], [10.296, 1.865, 22.8], [3.297, 5.676, 21.274], [8.548, 6.79, 20.988], [3.364, 0.233, 16.148], [0.298, 1.585, 17.241], [8.546, 1.543, 20.986], [1.221, 2.167, 14.026], [1.185, 10.167, 16.813], [3.301, 9.562, 22.75], [10.3, 7.117, 22.803], [7.797, 4.774, 16.84], [7.162, 1.226, 17.462], [5.054, 9.51, 20.794], [5.047, 1.539, 20.99], [9.954, 5.309, 18.95], [8.55, 8.263, 22.376], [6.796, 5.675, 21.277], [1.096, 3.442, 17.7], [2.505, 5.782, 16.398], [3.296, 0.426, 21.273], [6.787, 4.308, 22.753], [1.553, 9.511, 20.789], [6.421, 6.792, 15.133], [5.043, 3.014, 22.378], [9.009, 2.6, 17.543], [0.772, 7.701, 17.838], [3.639, 6.88, 17.855], [8.538, 4.262, 20.795], [6.801, 7.116, 22.804], [1.544, 4.261, 20.793], [9.924, 8.926, 16.776], [10.289, 4.308, 22.749], [3.292, 4.311, 22.75], [3.261, 0.31, 18.988], [3.52, 0.169, 14.156], [3.229, 5.406, 19.08], [4.895, 4.689, 14.194], [0.8, 5.029, 14.157], [6.69, 5.961, 13.61], [3.815, 4.503, 15.649], [5.545, 7.803, 18.008], [2.22, 3.692, 19.187], [7.554, 4.399, 13.885], [4.965, 5.549, 16.814], [3.365, 8.916, 16.972], [0.67, 9.667, 10.657], [10.275, 8.519, 14.835], [5.222, 0.375, 16.964], [9.205, 6.81, 14.975], [3.636, 3.65, 12.923], [5.26, 4.049, 18.946]]}, "structure_after_r2SCAN": {"cell_angstrom": [10.5, 10.5, 28.0], "elements": "O Si O O Si O O O Si O O O Si Si O O Si O O Si Si Si O O O O O O O Si Si O O Si O Si Si O Si O O O O O O O Si O O Si O Si O Si O Si O O O Si O O O Si O O Si Si O O O O O O Hf O O Hf O Hf O Hf O O Hf O O O O O O Hf O O Hf Hf O O Hf O Hf O O O O O O Hf Hf Hf O Hf O Hf Hf O Hf O O O O Hf O O O Hf Hf O O Hf O O O Hf O O Hf O O O Hf O O O O O O Li W W O Li O O O Li O O Li Li Li", "tags": "11101001111001111000000001101101110011010000100011111010011010010000101122212222121121212211212111112211211111222112112211221221122212111222122111111111111111111", "positions_angstrom": [[9.89, 2.363, 15.071], [10.199, 9.41, 13.491], [5.999, 6.209, 9.048], [5.727, 4.44, 7.284], [4.196, 7.603, 11.744], [9.86, 3.636, 5.884], [4.069, 10.345, 7.623], [7.774, 7.89, 10.554], [2.16, 1.378, 10.901], [6.784, 3.808, 9.589], [5.298, 6.477, 12.114], [3.89, 1.062, 5.28], [5.192, 7.603, 6.068], [6.091, 1.007, 11.001], [0.903, 4.728, 10.084], [3.196, 5.751, 9.094], [1.58, 5.975, 9.243], [2.062, 2.992, 5.633], [9.553, 6.292, 6.042], [6.739, 4.906, 8.441], [4.602, 10.347, 6.077], [10.162, 10.208, 6.51], [0.714, 2.523, 7.82], [4.682, 3.587, 5.196], [3.867, 2.398, 7.539], [0.516, 8.537, 12.336], [2.507, 10.394, 11.54], [0.279, 1.008, 5.713], [8.939, 2.27, 9.229], [8.509, 8.645, 9.297], [3.622, 2.554, 5.919], [1.215, 7.294, 10.154], [4.832, 1.072, 12.019], [8.054, 9.232, 11.498], [6.201, 0.14, 6.245], [4.479, 6.776, 8.912], [1.197, 7.203, 11.781], [0.648, 1.284, 10.233], [4.22, 1.172, 8.565], [3.06, 1.457, 9.602], [7.399, 4.626, 5.308], [4.439, 8.884, 5.37], [8.222, 4.952, 7.755], [5.248, 6.187, 5.274], [5.59, 1.152, 9.439], [1.017, 6.368, 7.749], [5.783, 4.693, 5.691], [9.318, 7.638, 8.378], [0.29, 5.956, 12.277], [-0.05, 4.545, 11.474], [4.435, 8.973, 12.553], [3.773, 10.457, 12.629], [8.672, 9.548, 12.916], [8.778, 4.847, 6.208], [6.711, 10.057, 11.265], [7.301, 9.563, 6.748], [8.658, 9.953, 5.969], [2.353, 2.404, 12.079], [2.742, 7.008, 12.216], [10.303, 7.266, 7.134], [7.279, 2.083, 11.306], [10.142, 0.188, 8.064], [4.367, 7.405, 7.438], [8.045, 3.11, 10.309], [7.586, 9.566, 8.35], [0.325, 8.695, 6.48], [10.347, 1.604, 8.831], [0.586, 2.57, 6.205], [8.936, 4.327, 10.888], [6.732, 8.081, 6.345], [9.238, 9.693, 10.358], [4.278, 7.841, 10.13], [8.128, 9.679, 20.611], [4.629, 6.956, 20.81], [1.13, 8.43, 22.196], [6.314, 0.215, 18.956], [2.871, 2.034, 22.62], [9.875, 0.594, 21.09], [4.622, 4.427, 20.613], [9.876, 5.843, 21.097], [8.54, 0.224, 16.764], [4.631, 8.43, 22.2], [9.989, 5.239, 15.712], [1.71, 1.794, 15.786], [6.377, 0.592, 21.097], [6.873, 2.299, 15.487], [6.374, 2.032, 22.625], [6.501, 5.689, 18.932], [9.879, 9.725, 22.563], [1.127, 6.956, 20.808], [0.408, 0.327, 13.411], [7.901, 4.182, 18.595], [1.125, 1.706, 20.804], [7.867, 7.028, 13.071], [8.123, 3.179, 22.201], [1.352, 9.476, 18.584], [6.361, 2.908, 18.449], [2.27, 3.929, 14.294], [4.642, 9.729, 18.529], [3.856, 3.113, 16.395], [1.123, 3.178, 22.197], [6.382, 9.726, 22.573], [0.074, 3.454, 12.603], [8.157, 7.667, 16.676], [2.878, 7.286, 22.62], [2.975, 8.322, 19.051], [-0.17, 0.491, 18.859], [6.543, 6.632, 17.128], [8.309, 3.577, 15.393], [0.509, 5.427, 17.484], [9.875, 2.031, 22.621], [2.876, 5.843, 21.095], [8.128, 6.956, 20.809], [3.048, 0.323, 16.12], [-0.03, 1.677, 17.099], [8.126, 1.709, 20.808], [1.042, 2.197, 13.94], [0.826, 10.258, 16.694], [2.881, 9.728, 22.571], [9.88, 7.284, 22.624], [7.482, 4.909, 16.677], [6.823, 1.355, 17.258], [4.634, 9.677, 20.615], [4.627, 1.705, 20.811], [9.608, 5.447, 18.847], [8.13, 8.43, 22.198], [6.376, 5.841, 21.098], [0.776, 3.442, 17.693], [2.24, 5.898, 15.962], [2.876, 0.592, 21.094], [6.366, 4.474, 22.574], [1.133, 9.677, 20.61], [6.104, 6.88, 15.024], [4.623, 3.18, 22.199], [8.703, 2.726, 17.392], [0.403, 7.837, 17.752], [3.277, 7.099, 17.48], [8.117, 4.429, 20.616], [6.38, 7.282, 22.625], [1.123, 4.427, 20.614], [9.551, 9.044, 16.693], [9.868, 4.474, 22.57], [2.872, 4.477, 22.571], [2.891, 0.403, 18.569], [3.303, 0.369, 14.09], [2.377, 5.647, 18.598], [4.761, 4.724, 14.108], [0.894, 5.298, 14.466], [6.501, 6.059, 13.527], [3.603, 4.566, 15.503], [5.208, 7.966, 17.778], [1.889, 3.645, 19.122], [7.432, 4.535, 13.742], [4.624, 5.644, 16.758], [3.01, 8.894, 16.528], [0.52, 9.928, 10.978], [10.084, 8.529, 14.816], [4.96, 0.407, 16.774], [9.058, 6.787, 15.079], [3.56, 3.639, 12.864], [5.005, 4.167, 18.734]]}, "run_times": ["melt and quench of 2 cells with the learned potential PET-MAD, 64 runs (161 atoms): 2,930 to 5,419 s each on 4 vCPUs (AMD EPYC, Intel Xeon).", "r²SCAN relaxation, 127 runs (161 atoms): 95 to 744 s each on 16 vCPUs (AMD EPYC, Intel Xeon).", "HSE06 single point, 4 runs (161 atoms): 447 to 603 s each on 16 vCPUs (AMD EPYC, Intel Xeon)."]}